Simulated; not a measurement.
{"material": "amorphous Co₇₂Ta₁₂B₁₁Fe₅", "nominal_atomic_percent": {"B": 11.0, "Co": 72.0, "Fe": 5.0, "Ta": 12.0}, "how_its_cells_were_made": "The learned potential PET-OMat-S 1.0 cooled 4 melts of about 100 atoms (starting temperature 3500 to 4000 K) at 95 to 110 K/ps, with its pressure corrected to DFT's, to 45% of their starting temperature, and then to 300 K in a few ps. VASP, in r²SCAN at one k-point, with collinear spin from a ferromagnetic start, then relaxed each glass's atoms and volume at 0 K. So fast a quench leaves more disorder than a real glass has, and the composition may really crystallise or unmix.", "cell": "Number 4 of 4. One cell's values scatter about the glass's.", "atoms_in_the_cell": {"B": 11, "Co": 73, "Fe": 5, "Ta": 12}, "structure": {"method": "A learned potential's quench, relaxed in r²SCAN by VASP.", "cubic_cell_side_angstrom": 10.41, "positions_angstrom": {"B": [[3.77, 9.31, 9.78], [9.83, 3.45, 0.83], [6.47, 10.18, 8.15], [3.72, 2.7, 9.39], [5.47, 9.18, 4.0], [0.41, 7.09, 5.74], [10.15, 6.19, 3.11], [0.96, 8.11, 8.5], [6.7, 4.82, 9.4], [2.92, 9.05, 6.3], [8.18, 8.49, 2.18]], "Co": [[2.14, 0.54, 6.76], [5.12, 0.79, 5.22], [0.35, 4.46, 2.27], [5.81, 6.58, 2.41], [2.98, 10.24, 0.93], [5.82, 3.15, 10.23], [5.99, 6.39, 8.42], [9.38, 4.31, 4.13], [1.08, 2.05, 8.41], [1.73, 6.73, 7.13], [3.35, 9.96, 4.6], [8.16, 3.46, 10.05], [1.78, 9.14, 2.73], [3.09, 0.77, 9.17], [7.36, 1.36, 9.33], [9.67, 7.51, 7.38], [1.64, 5.24, 0.5], [6.74, 3.03, 4.36], [4.18, 1.96, 1.02], [3.36, 6.2, 4.09], [10.08, 0.82, 6.83], [6.41, 9.26, 2.07], [7.41, 8.15, 4.05], [5.25, 8.53, 8.71], [2.49, 1.2, 2.73], [3.64, 4.19, 0.28], [8.32, 6.54, 2.57], [7.18, 1.2, 6.69], [10.13, 5.19, 6.93], [3.17, 4.53, 5.94], [7.34, 5.27, 0.84], [4.85, 4.58, 4.17], [8.82, 10.22, 8.52], [8.96, 10.12, 3.07], [9.08, 2.67, 7.8], [5.3, 1.75, 8.34], [4.68, 8.13, 0.68], [10.05, 8.15, 1.68], [4.67, 0.17, 2.61], [7.07, 5.36, 4.1], [8.45, 5.8, 8.87], [9.16, 6.44, 4.97], [5.11, 2.83, 6.11], [4.42, 10.3, 7.25], [5.51, 0.11, 10.31], [10.26, 8.22, 4.01], [3.4, 6.58, 9.3], [10.3, 4.0, 9.33], [3.22, 2.45, 7.35], [3.92, 8.25, 2.89], [6.94, 0.25, 4.13], [1.11, 5.42, 4.69], [1.55, 6.7, 2.57], [8.23, 3.71, 2.25], [8.51, 10.04, 0.62], [3.58, 6.18, 1.61], [5.63, 4.06, 2.03], [0.51, 6.27, 9.09], [9.72, 1.8, 2.09], [4.74, 2.27, 3.42], [7.51, 8.4, 8.16], [5.36, 7.22, 4.7], [0.8, 2.73, 3.69], [8.18, 4.11, 6.11], [5.71, 5.0, 6.24], [2.11, 7.91, 4.87], [6.87, 3.55, 7.87], [2.94, 2.11, 4.97], [4.68, 4.36, 8.36], [5.26, 5.79, 0.12], [0.5, 10.33, 1.15], [2.77, 8.78, 8.21], [9.67, 1.6, 10.07]], "Fe": [[9.62, 8.25, 9.72], [9.67, 5.9, 0.69], [6.07, 9.06, 6.14], [0.8, 10.23, 9.1], [0.8, 9.06, 6.6]], "Ta": [[7.2, 7.67, 0.18], [8.86, 1.84, 4.66], [1.61, 2.4, 0.46], [1.84, 7.97, 0.32], [7.38, 6.69, 6.45], [2.17, 4.47, 8.41], [8.68, 9.42, 5.78], [6.95, 1.53, 1.79], [0.82, 3.05, 6.09], [4.14, 6.95, 6.82], [2.83, 3.9, 2.74], [0.8, 0.3, 4.42]]}}, "density": {"method": "The volume that VASP's r²SCAN gave after the learned potential's quench.", "known_error": "Against 31 measured amorphous metals it was 3% high on average, and its root-mean-square error in a change was 9%.", "g_per_cm3": 10.1}}